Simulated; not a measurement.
{"formula": "TaIrB3", "space_group": "Cmcm", "property": "relaxed structure and formation energy", "method": {"name": "r²SCAN", "program": "our DFT code", "known_error": "On alloys and other crystals with few anions or none in our tests, it missed measured formation enthalpies by 0.05 eV per atom and volumes by 1.5% on average. Its competing phases and elements may have used one too. Put on one zero, their energies agreed within 0.13 meV per atom in nine of ten, but about one magnetic run in fifty ended in another state."}, "notes": ["A learned potential took the relaxation's first steps, and DFT finished it. No distortion of lower symmetry was looked for, except any that an order of spins or orbitals brings, so the crystal may be unstable against one.", "The values with spin–orbit coupling rest on a further run, with no atom moved. All the others leave it out. In our tests on six compounds, our DFT code and VASP differed by 0.01 eV per atom on average in the coupling's effect on the formation energy.", "The hull is built from a list of measured and predicted phases of these elements, in the same method. Most of those were relaxed by a learned potential and then loosely by DFT, which in a few left the potential's cell as it was.", "In our tests the cohesive energies of 22 transition metals missed by 0.4 eV per atom on average, and a compound carries its elements' errors in proportion.", "The states at the Fermi level are averaged over about 0.1 eV.", "A label such as B1 counts that element's sites, in the structure's order.", "The formation energy is relative to bcc Ta, fcc Ir and α-rhombohedral B.", "Our list of phases has no other structure of this formula, so none was compared."], "values": {"formation_energy_eV_per_atom": -0.482, "energy_above_hull_meV_per_atom": 91, "cohesive_energy_eV_per_atom": 7.21, "band_gap_eV": 0.0, "states_at_fermi_level_per_eV_per_atom": 0.24, "unenhanced_sommerfeld_coefficient_mJ_per_K2_per_mol_of_atoms": 0.55, "density_g_per_cm3": 14.13, "volume_Å3_per_atom": 9.53, "magnetic_order": "none", "formation_energy_with_spin_orbit_eV_per_atom": -0.465, "band_gap_with_spin_orbit_eV": 0.0, "states_at_fermi_level_with_spin_orbit_per_eV_per_atom": 0.24, "dimensions_of_bonding": 3, "is_polar": false, "nearest_neighbours_Å": {"B–B": 1.8, "Ir–B": 2.18, "Ta–B": 2.43}, "neighbours": {"Ta": "12 B at 2.43 to 2.52 Å, 2 Ir at 2.85 Å and 6 Ta (2 at 3.10, 2 at 3.16 and 2 at 3.30 Å)", "Ir": "7 B (1 at 2.18, 2 at 2.20 and 4 at 2.33 Å), 2 Ta at 2.85 Å and 4 Ir at 2.86 Å", "B1": "3 B (1 at 1.80 and 2 at 1.86 Å), 2 Ir at 2.20 Å and 4 Ta at 2.47 Å", "B2": "3 B (1 at 1.80 and 2 at 1.82 Å) and 6 Ta (2 at 2.43 and 4 at 2.45 Å)", "B3": "2 B at 1.86 Å (116° apart), 5 Ir (1 at 2.18 and 4 at 2.33 Å) and 2 Ta at 2.52 Å"}, "lowest_mixture_of_other_formulas": [{"formula": "Ta5B12", "space_group": "R-3m", "share_of_atoms": 0.63, "formation_energy_eV_per_atom": -0.711, "structure_is_from": "our own calculations"}, {"formula": "IrB", "space_group": "Cmcm", "share_of_atoms": 0.311, "formation_energy_eV_per_atom": -0.26, "structure_is_by_analogy": true}, {"formula": "TaIr3", "space_group": "Pm-3m", "share_of_atoms": 0.059, "formation_energy_eV_per_atom": -0.751, "structure_is_from": "the Materials Project"}], "energy_above_that_mixture_meV_per_atom": 91}, "structure": {"cell": {"a": 3.303, "b": 18.235, "c": 3.165}, "sites": [["Ta", "4c", 0, 0.0731, 0.25], ["Ir", "4c", 0, 0.7971, 0.25], ["B", "4c", 0, 0.3765, 0.25], ["B", "4c", 0, 0.4752, 0.25], ["B", "4c", 0, 0.6774, 0.25]], "relaxed_in": "r²SCAN", "before_relaxation": {"source": "a calculated one from the Alexandria database", "space_group": "Cmcm", "cell": {"a": 3.335, "b": 18.359, "c": 3.168}, "sites": [["Ta", "4c", 0, 0.0726, 0.25], ["Ir", "4c", 0, 0.7973, 0.25], ["B", "4c", 0, 0.3764, 0.25], ["B", "4c", 0, 0.4751, 0.25], ["B", "4c", 0, 0.677, 0.25]]}}, "notes_on_the_results": {"notes": ["The relaxed crystal is itself among the listed phases, one from Alexandria.", "No lower state came from starting with parallel spins."]}, "run_times": {"relaxation_and_ground_state": ["The learned potential PET-MAD, first guess at the structure, which DFT may not use (10 atoms): 14 s on 4 vCPUs (AMD EPYC).", "Our DFT code, r²SCAN single point, 5 runs (10 atoms): from 9 s (336 k-points, light settings) to 19 s (900 k-points) on 4 vCPUs (AMD EPYC), summing to 67 s.", "Our DFT code, r²SCAN relaxation, 2 runs (10 atoms): 11 s (384 k-points, 7 steps) and 12 s (900 k-points, 5 steps) on 16 vCPUs (AMD EPYC).", "Our DFT code, r²SCAN single point with band energies (10 atoms, 528 k-points, bands at 387 k-points): 9 s on 16 vCPUs (AMD EPYC).", "Our DFT code, r²SCAN single point with density of states (10 atoms, 243 k-points, 1,944-point k-mesh for the density of states): 6 s on 16 vCPUs (AMD EPYC).", "Our DFT code, r²SCAN+SOC single point with density of states (10 atoms, 243 k-points, 1,944-point k-mesh for the density of states): 19 s on 16 vCPUs (AMD EPYC).", "Together these used 21 vCPU-minutes."]}}